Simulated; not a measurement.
{"formula": "Y2Cu3Ga", "space_group": "Fmmm", "property": "relaxed structure and formation energy", "method": {"name": "r²SCAN", "program": "dft", "known_error": "On alloys and other crystals with few anions or none in our tests, it missed measured formation enthalpies by 0.05 eV per atom and volumes by 1.5% on average. Its competing phases and elements may have used any of our builds. Put on one zero, their energies agreed within 0.13 meV per atom in nine of ten, but about one magnetic run in fifty ended in another state."}, "notes": ["A learned potential took the relaxation's first steps, and DFT finished it. No distortion of lower symmetry was looked for, except any that an order of spins or orbitals brings, so the crystal may be unstable against one.", "The hull is built from a list of measured and predicted phases of these elements, in the same method. Most of those were relaxed by a learned potential and then loosely by DFT, which in a few left the potential's cell as it was.", "In our tests the cohesive energies of 22 transition metals missed by 0.4 eV per atom on average, and a compound carries its elements' errors in proportion.", "The states at the Fermi level are averaged over about 0.1 eV.", "A label such as Y1 counts that element's sites, in the structure's order.", "The formation energy is relative to hcp Y (ferromagnetic in r²SCAN, unlike the real metal; the moments lower that metal by about 40 meV per Y atom), fcc Cu and α-Ga.", "Our list of phases has no other structure of this formula, so none was compared."], "structure": {"cell": {"a": 7.339, "b": 8.421, "c": 14.689}, "sites": [["Y", "8f", 0.25, 0.25, 0.25], ["Y", "8g", 0.2405, 0, 0], ["Cu", "8i", 0, 0, 0.1669], ["Cu", "16m", 0, 0.2489, 0.4171], ["Ga", "8i", 0, 0, 0.3345]], "relaxed_in": "r²SCAN", "before_relaxation": {"source": "a calculated one from the Alexandria database", "space_group": "Fmmm", "cell": {"a": 7.185, "b": 8.599, "c": 14.902}, "sites": [["Y", "8f", 0.25, 0.25, 0.25], ["Y", "8g", 0.2419, 0, 0], ["Cu", "8i", 0, 0, 0.1666], ["Cu", "16m", 0, 0.2488, 0.4169], ["Ga", "8i", 0, 0, 0.3342]]}}, "values": {"formation_energy_eV_per_atom": -0.374, "energy_above_hull_meV_per_atom": 39, "cohesive_energy_eV_per_atom": 4.17, "band_gap_eV": 0.0, "states_at_fermi_level_per_eV_per_atom": 0.62, "unenhanced_sommerfeld_coefficient_mJ_per_K2_per_mol_of_atoms": 1.47, "density_g_per_cm3": 6.41, "volume_Å3_per_atom": 18.91, "magnetic_order": "none", "dimensions_of_bonding": 3, "is_polar": false, "nearest_neighbours_Å": {"Cu–Ga": 2.42, "Cu–Cu": 2.43, "Y–Cu": 3.01}, "neighbours": {"Y1": "8 Cu (4 at 3.05 and 4 at 3.06 Å), 4 Ga at 3.06 Å and 2 Y at 3.67 Å", "Y2": "10 Cu (4 at 3.01, 2 at 3.02 and 4 at 3.08 Å), 2 Ga at 3.09 Å and 1 Y at 3.53 Å", "Cu1": "2 Cu at 2.45 Å, 1 Ga at 2.46 Å and 6 Y (2 at 3.02 and 4 at 3.05 Å)", "Cu2": "1 Ga at 2.42 Å, 2 Cu at 2.43 and 2.45 Å and 6 Y (2 at 3.01, 2 at 3.06 and 2 at 3.08 Å)", "Ga": "3 Cu (2 at 2.42 and 1 at 2.46 Å) and 6 Y (4 at 3.06 and 2 at 3.09 Å)"}, "lowest_mixture_of_other_formulas": [{"formula": "YCu2", "space_group": "Imma", "share_of_atoms": 0.5, "formation_energy_eV_per_atom": -0.244, "structure_is_from": "the Materials Project"}, {"formula": "YCuGa", "space_group": "Pnma", "share_of_atoms": 0.5, "formation_energy_eV_per_atom": -0.58, "structure_is_from": "Alexandria"}], "energy_above_that_mixture_meV_per_atom": 39}, "notes_on_the_results": {"notes": ["The relaxed crystal is itself among the listed phases, one from Alexandria.", "No lower state came from starting with parallel or opposed spins."]}, "run_times": {"relaxation_and_ground_state": ["The learned potential PET-MAD, first guess at the structure, which DFT may not use (12 atoms): 16 s on 4 vCPUs (AMD EPYC).", "r²SCAN single point, 13 runs: from 8 s (12 atoms, 189 k-points, light settings) to 2.5 min (24 atoms, 96 k-points, spin-polarised, light settings) on 4 vCPUs, summing to 9.5 min.", "r²SCAN relaxation (12 atoms, 189 k-points, 5 steps): 43 s on 4 vCPUs (Intel Xeon 6975P-C).", "r²SCAN single point with band energies (12 atoms, 192 k-points, bands at 193 k-points): 48 s on 4 vCPUs (Intel Xeon 6975P-C).", "Together these used 45 vCPU-minutes."]}}